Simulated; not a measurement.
{"formula": "C10H9N3O2", "space_group": "P-1", "property": "effective masses", "method": {"name": "r²SCAN+rVV10 without spin–orbit coupling or phonons, as the bare bands' conductivity masses, averaged over each edge's carriers at 300 K", "program": "The DFT code and BoltzTraP2 26.3.1"}, "notes": ["A carrier's mass is the harmonic mean over directions.", "The distance to the next band is the least at one k-point, among the states within 0.1 eV of the edge.", "Values are capped at 50 mₑ. A heavier mass is only rough, and the interpolation's noise can make it far too light.", "Coordinates of k are in the reciprocal axes of the conventional cell."], "caution": "The crystal's structure or ground state is in some doubt; see the notes after the results.", "values": {"electron_mass_mₑ": 5.0, "electron_masses_by_direction_mₑ": {"at 29° from [110]": 2.1, "at 8° from [1−10]": 10, "at 4° from the normal to the ab plane": "over 50"}, "electron_density_of_states_mass_mₑ": 5.4, "effective_density_of_conduction_states_at_300_K_per_cm3": 3.1e+20, "conduction_bottom_at": "zone-boundary point k = (0.5, 0, 0)", "distance_to_the_next_conduction_band_eV": 0.04, "hole_mass_mₑ": 4.4, "hole_masses_by_direction_mₑ": {"at 14° from a": 2.6, "at 9° from [1−11]": 4.9, "at 20° from the normal to the ac plane": 10}, "hole_density_of_states_mass_mₑ": 5.6, "effective_density_of_valence_states_at_300_K_per_cm3": 3.3e+20, "valence_top_at": "near k = (0.48, 0.21, −0.52)", "distance_to_the_next_valence_band_eV": 0.0}, "structure": {"cell": {"a": 4.177, "b": 8.192, "c": 13.426, "alpha": 96.28, "beta": 97.78, "gamma": 96.64}, "sites": [["C", "2i", 0.0093, 0.0658, 0.3116], ["C", "2i", 0.1008, 0.831, 0.4103], ["C", "2i", 0.1757, 0.9202, 0.3378], ["C", "2i", 0.2417, 0.5013, 0.7956], ["C", "2i", 0.2724, 0.5696, 0.8952], ["C", "2i", 0.3381, 0.1948, 0.1309], ["C", "2i", 0.3745, 0.2653, 0.2315], ["C", "2i", 0.4169, 0.5853, 0.7303], ["C", "2i", 0.4481, 0.5611, 0.6262], ["C", "2i", 0.4783, 0.7192, 0.9296], ["H", "2i", 0.086, 0.1396, 0.5443], ["H", "2i", 0.0851, 0.3858, 0.7689], ["H", "2i", 0.1335, 0.962, 0.7642], ["H", "2i", 0.1539, 0.9034, 0.6342], ["H", "2i", 0.1394, 0.509, 0.9474], ["H", "2i", 0.1828, 0.0804, 0.101], ["H", "2i", 0.2213, 0.7244, 0.4262], ["H", "2i", 0.3575, 0.8863, 0.2912], ["H", "2i", 0.3311, 0.4627, 0.5679], ["O", "2i", 0.2922, 0.0931, 0.931], ["O", "2i", 0.2951, 0.7311, 0.0846], ["N", "2i", 0.237, 0.214, 0.311], ["N", "2i", 0.3459, 0.318, 0.3969], ["N", "2i", 0.4949, 0.7901, 0.0347]], "relaxed_in": "r²SCAN+rVV10", "starting_structure": "a measured one from the Crystallography Open Database"}, "ground_state": {"method": "r²SCAN+rVV10", "program": "dft", "energy_above_hull_meV_per_atom": 394, "magnetic_order": "none"}, "notes_on_the_results": {"notes": ["Electrons, whose edge lies at the zone-boundary point k = (0.5, 0, 0): 2.07 mₑ at 29° from [110], 10.4 at 8° from [1−10] and 56 at 4° from the normal to the ab plane, with a harmonic mean of 5.03. Their density-of-states mass, with all bands and valleys, is 5.38 mₑ. At the edge's own wavevector, the next band lies 0.20 eV higher. Among the states within 0.1 eV of the edge, that vertical distance falls to about 0.04 eV.", "The remaining notes are on the crystal's structure and ground state.", "Its volume ends 6% smaller than in the measured structure from which it began. The calculation leaves out thermal and zero-point expansion.", "In our tests on crystals of molecules, so narrow a gap in r²SCAN+rVV10 was typically 25 to 40% narrower than HSE06's, which may itself be too narrow."], "on_the_method": {"known_error": "We have no test on crystals of molecules or on bands as narrow as its electrons' and holes', whose masses depend strongly on the functional, and whose real carriers often hop as small polarons."}}, "run_times": {"this_property": ["r²SCAN+rVV10 single point with band energies, 6 runs (48 atoms, 24 k-points): from 11 s (bands at 1 k-point) to 80 s (bands at 320 k-points) on 16 vCPUs (Intel Xeon), summing to 4.6 min.", "BoltzTraP2, band interpolation and Boltzmann transport (48 atoms, 4 bands, 543 irreducible k-points): 5 s on 4 vCPUs (AMD EPYC).", "Together these used 74 vCPU-minutes."]}}